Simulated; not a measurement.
{"formula": "Nb3NiRu2", "space_group": "Cmmm", "property": "plasma frequency and Fermi velocity", "method": {"name": "r²SCAN", "program": "The DFT code and BoltzTraP2 26.3.1", "known_error": "In our tests on 28 metals, its plasma frequencies missed the measured ones by 13% in the median and were mostly too high, most of all in the magnets Fe and FeSn, at 1.7 and 2.6 times the measured."}, "notes": ["BoltzTraP2 interpolated the bands from 1283 irreducible k-points. The sums over the Fermi surface are at 300 K, without spin–orbit coupling. The plasma frequency is Drude's, unscreened. All electrons are taken to have one mean free path λ, which isn't calculated. Correlations that make electrons heavier are left out."], "values": {"plasma_frequency_eV": 2.79, "rms_fermi_velocity_1e5_m_per_s": 3.1, "resistivity_times_mean_free_path_1e-16_ohm_m2": 21.2, "lowest_plasma_frequency_eV": 2.14, "highest_plasma_frequency_eV": 3.58, "resistivity_times_mean_free_path_along_best_axis_1e-16_ohm_m2": 13.6, "resistivity_times_mean_free_path_along_worst_axis_1e-16_ohm_m2": 37.1}, "structure": {"cell": {"a": 4.329, "b": 13.334, "c": 6.36}, "sites": [["Nb", "4k", 0, 0, 0.2579], ["Nb", "8n", 0, 0.3226, 0.2336], ["Ni", "4i", 0, 0.1375, 0], ["Ru", "2b", 0.5, 0, 0], ["Ru", "2c", 0.5, 0, 0.5], ["Ru", "4j", 0, 0.1663, 0.5]], "relaxed_in": "r²SCAN", "starting_structure": "a calculated one from the Alexandria database"}, "ground_state": {"method": "r²SCAN", "program": "dft", "energy_above_hull_meV_per_atom": 83, "magnetic_order": "none"}, "notes_on_the_results": {"notes": ["The plasma frequency is 3.58 eV along a, 2.45 along c and 2.14 along b, with a root mean square of 2.79. On their own k-mesh, these sums have 0.48 states per eV and atom at the Fermi level.", "The resistivity times λ is 13.6 × 10⁻¹⁶ Ω m² along a, 24.2 along c and 37.1 along b, with a harmonic mean of 21.2."]}, "run_times": {"this_property": ["r²SCAN single point with band energies, 8 runs (12 atoms, 240 k-points): from 6 s (bands at 83 k-points) to 39 s (bands at 642 k-points) on 16 vCPUs, summing to 2.7 min.", "BoltzTraP2, band interpolation and Boltzmann transport, 4 runs (12 atoms, 9 bands): from 5 s (83 irreducible k-points) to 14 s (1,283 irreducible k-points) on 4 vCPUs (AMD EPYC), summing to 30 s.", "Together these used 45 vCPU-minutes."]}}